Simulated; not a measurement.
{"formula": "TbNiGe3", "space_group": "Cmmm", "property": "optical response and colour of a metal", "method": {"name": "r²SCAN", "program": "our DFT code", "known_error": "In our tests on 21 metals, its reflectance near 633 nm missed the measured one by 4 percentage points in the median, but by 19 to 28 in copper, TiN and AuAl₂, and in an earlier test by 38 in VN."}, "notes": ["The spectrum is that of independent particles, without local fields or spin–orbit coupling. The free electrons' damping isn't calculated, but taken as 0.1 eV. The transitions between bands are smeared by 0.1 eV, and their lifetimes, which would smooth peaks and dips, are left out.", "A reflectance is a flat surface's at normal incidence, and the colour is that of its mirror reflection in daylight. They and ε are means over polarisations. The film is free-standing and has that mean ε, and the sunlight is AM1.5G. The sphere is far smaller than the wavelength, and a value for a range is a mean over photon energy.", "The 4f electrons of Tb are held in the core, so every transition from or to them is missing.", "The lowest plasmon is taken as the first energy at which ε₁ rises through zero with an ε₂ under 2, or under 5 if that zero is sharp. The strongest peak of energy loss can lie far higher. Over 8 eV ε₁ often grazes zero, so the plasmon can be many eV wide, and another zero could have counted. Its energy hasn't been tested against measurement.", "The remaining notes are on the crystal's structure and ground state.", "Tb is calculated as trivalent, with its 4f electrons held in the core, so their moment and levels are left out. Its PAW file is pslibrary's, regenerated with an added f projector that was set by agreement with VASP."], "structure": {"cell": {"a": 4.074, "b": 21.484, "c": 4.08}, "sites": [["Tb", "4i", 0, 0.1684, 0], ["Ni", "4j", 0, 0.39, 0.5], ["Ge", "4i", 0, 0.4428, 0], ["Ge", "4j", 0, 0.0574, 0.5], ["Ge", "4j", 0, 0.2836, 0.5]], "relaxed_in": "r²SCAN", "starting_structure": "a calculated one from the Materials Project"}, "values": {"unscreened_plasma_energy_of_free_electrons_eV": 4.15, "least_unscreened_plasma_energy_over_polarisations_eV": 2.52, "polarisation_of_plasmon_and_onset": "along a", "lowest_plasmon_eV": 16.58, "interband_onset_eV": null, "reflectance_percent": {"450 nm": 50, "550 nm": 54, "633 nm": 56, "650 nm": 57}, "permittivity_at_633_nm": {"ε1": 1.8, "ε2": 23}, "interband_ε2": {"0.5 eV": 31, "0.75 eV": 27, "1 eV": 21, "1.25 eV": 27, "1.5 eV": 24, "2 eV": 22, "3 eV": 15, "5 eV": 11}, "colour_CIELAB": {"L*": 79, "a*": 0, "b*": 4, "C*": 4}, "sunlight_absorbed_by_an_opaque_piece_percent": 45, "daylight_through_a_10_nm_film_percent": 22, "width_of_hyperbolic_range_eV": 0.0, "absorption_of_a_small_sphere_in_water_um2_per_um3": {"400 to 700 nm": 14, "700 to 1350 nm": 4.3}, "mean_interband_ε2_from_800_to_2500_nm": 25}, "ground_state": {"method": "r²SCAN", "program": "our DFT code", "energy_above_hull_meV_per_atom": 0, "magnetic_order_without_4f_moments": "none"}, "notes_on_the_results": {"notes": ["The free electrons' plasma energy is 4.15 eV (4.9 along a, 2.5 along b and 4.6 along c). The plasmon is given for light polarised along a, where the crystal conducts best. That polarisation's ε₁ first rises through zero at 1.03 eV, but with an ε₂ of 26 that is too damped to count as a plasmon. The lowest zero that is sharp, or has little loss, is the plasmon at 16.58 eV.", "Up to 8 eV, the mean ε₂ of the transitions between bands has a local peak of 27 at 1.3 eV. For light polarised along a, the ε₂ of the transitions between bands is already over 1 at 0.3 eV, the lowest energy that is looked at, so no onset is given. A clear window, in which it stays under 1 just above the plasmon, is looked for only where the plasmon lies under 5 eV.", "At 633 nm, by axis, ε is −3.7 + 21i along a, 13 + 22i along b and −4.3 + 25i along c. Depending on the polarisation, it reflects 58% along a, 50% along b and 60% along c, a contrast of 10 points.", "The absorption of a small sphere of it in water has no strong, clear peak between 0.5 and 5 eV, but rises to 49 μm² per μm³ by 5 eV. The sphere's plasmon needs ε₁ near −3.5 and a small ε₂.", "From 1.60 eV to 3.08 eV, ε₁ is negative for one polarisation and positive for another, and that is the widest of several such stretches. But to count as hyperbolic it has to be larger in size than ε₂ in both, and no such range is 0.05 eV wide. Within that stretch it comes nearest at 2.36 eV, where ε is −0.19 + 17i along a, 8.8 + 25i along b and −4.9 + 16i along c."]}, "run_times": {"this_property": ["Our DFT code, r²SCAN single point with independent-particle optics (10 atoms, 432 k-points, 73 empty bands): 31 min on 4 vCPUs (AMD EPYC)."]}}